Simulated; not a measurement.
{"formula": "Sr2VO3(PO4)", "space_group": "Cm", "property": "spontaneous polarisation and its reversal", "method": {"name": "r²SCAN, with a search for a non-polar structure from which the Berry phase could be followed, at 0 K", "program": "The DFT code, with our own scripts for that search", "known_error": "The search can miss a real ferroelectric, as in our tests it did NaNO₂, which reverses by turning its groups."}, "notes": ["The remaining notes are on the crystal's structure and ground state.", "In our tests on thirteen oxides of pentavalent V, the gap in r²SCAN was from 13% narrower than the measured one to 30% wider, and more often wider."], "structure": {"cell": {"a": 7.415, "b": 9.676, "c": 4.862, "beta": 100.67}, "sites": [["Sr", "4b", 0, 0.1964, 0], ["V", "2a", 0.2993, 0, 0.5773], ["P", "2a", 0.7253, 0, 0.412], ["O", "2a", 0.1497, 0, 0.2742], ["O", "2a", 0.5287, 0, 0.5021], ["O", "2a", 0.8671, 0, 0.6824], ["O", "4b", 0.2346, 0.3686, 0.2395], ["O", "4b", 0.267, 0.1428, 0.7602]], "relaxed_in": "r²SCAN", "starting_structure": "a calculated one from the Open Quantum Materials Database"}, "values": {"spontaneous_polarisation_μC_per_cm2": null, "switching_barrier_upper_bound_meV_per_atom": null, "polar_well_depth_upper_bound_meV_per_atom": null, "ideal_switching_field_upper_bound_MV_per_cm": null}, "ground_state": {"method": "r²SCAN", "program": "dft", "energy_above_hull_meV_per_atom": 37, "magnetic_order": "none"}, "notes_on_the_results": {"notes": ["No polarisation is given. It would be the change from a non-polar structure that lies halfway between the crystal and a copy with its whole polarisation reversed. No such structure was found in the crystal's own cell that the atoms could reach by moving directly, without colliding. A non-polar structure that leads to no such copy may still lie nearby. Each atom is taken straight to a nearby place of its kind in the reversed copy, so routes on which a group turns far, and most on which layers slide, aren't tried."]}}